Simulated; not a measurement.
{"formula": "Sr2Pd6AuSb", "space_group": "C2/m", "property": "Mössbauer parameters", "of": {"nucleus": "197Au"}, "method": {"name": "r²SCAN", "program": "dft", "known_error": "Those of linear gold(I) were 11 to 38% too small, and those of square-planar gold(III) up to 1.9 mm/s off, most of all where the measured one is near zero."}, "notes": ["Spin–orbit coupling is left out, which can move the gradients at and beside Au and Sb. In our tests it moved some heavy elements' by next to nothing, and Bi's in Bi₂Se₃ by over half.", "The line was fitted to shifts from −1.47 to +2.45 mm/s, so one outside that range may be further off."], "values": {"sites": {"Au": {"isomer_shift_mm_per_s": null, "quadrupole_splitting_mm_per_s": -4.01, "Vzz_1e21_V_per_m2": -37.5, "asymmetry": 0.23, "Vzz_axis": "at 35° to its shortest bond (to Pd)"}}}, "structure": {"cell": {"a": 12.414, "b": 5.47, "c": 8.866, "beta": 133.33}, "sites": [["Sr", "4i", 0.4702, 0, 0.2027], ["Pd", "4i", 0.1656, 0, 0.4138], ["Pd", "8j", 0.2394, 0.2563, 0.7423], ["Au", "2a", 0, 0, 0], ["Sb", "2c", 0, 0, 0.5]], "relaxed_in": "r²SCAN", "starting_structure": "a calculated one from the Alexandria database"}, "ground_state": {"method": "r²SCAN", "program": "dft", "energy_above_hull_meV_per_atom": 87, "magnetic_order": "none"}, "notes_on_the_results": {"notes": ["The parameters are for atoms at rest. Velocities are for the γ ray of 77.3 keV. The splitting has the sign of eQVzz, for the ground level's tabulated quadrupole moment Q of +547 mb (Stone, IAEA, INDC(NDS)-0833, 2021).", "At Au the isomer shift comes out as +4.30 mm/s.", "By Löwdin's projections in the DFT code, Au's d orbitals hold 9.67 electrons, and dxy + dx²−y² − (dxz + dyz)/2 − dz² is +0.06, with z along the axis of Vzz. These counts move charge from anions to cations, so they compare only between sites with like neighbours, and to about 0.03 electron. A positive imbalance makes Vzz more positive, but uneven p orbitals, which aren't counted, often outweigh it.", "The isomer shift is against a source in Pt, from the density at the nucleus by a straight line that is fitted to the measured shifts of 12 sites. It misses those by nearly a fifth of their range, so the shift isn't given as a value."]}, "run_times": {"this_property": ["r²SCAN single point with electric field gradients (10 atoms, 2,025 k-points): 1.8 min on 16 vCPUs (Intel Xeon).", "r²SCAN single point with electric field gradients on a coarser k-mesh as a check (10 atoms, 864 k-points): 3.0 min on 4 vCPUs (Intel Xeon).", "r²SCAN single point (10 atoms, 384 k-points): 20 s on 16 vCPUs (AMD EPYC).", "Together these used 46 vCPU-minutes."]}}